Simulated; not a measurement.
{"series": "ZrCl* + H* → Zr* + HCl*, on the clean faces of conductors", "what_changes": "the face", "about": "These values are gathered from the members' own records, and the series may have further members that aren't given here. A pair of members is compared in the methods that have both. The methods disagree on it if two put it in opposite orders, each by more than any stated margin, and it's otherwise too close to tell if one is within that margin. Signs are counted likewise. A percentage is null where the mean size is within the margin. Agreement between methods doesn't show that they're right.", "quantities": [{"quantity": "the reaction's energy, in eV", "methods_and_checks": ["Plane-wave PAW DFT. rev-vdW-DF2 made the structures and vibrations, from starts that learned potentials proposed, and r²SCAN+rVV10, optB88-vdW and RPBE are single points on those structures. optB88-vdW is close kin to rev-vdW-DF2, so their agreement shows little, and RPBE has no dispersion, so it binds large fragments too weakly. A star marks what is adsorbed. Each fragment is alone in its cell on a clean face, where a film that grows is crowded and rough. Energies are electronic, with no zero-point energy unless they say so. Against 9 binding energies of H, O and small molecules on Ru, Rh and Ir, derived from measurements, the mean absolute error was 0.33 eV (29% of the mean size) in rev-vdW-DF2, 0.49 (43%) in r²SCAN+rVV10, 0.33 (29%) in optB88-vdW and 0.29 (25%) in RPBE. In rev-vdW-DF2, all of them were too strong. RPBE's error is mostly that of NH₃ and two alkanes, which it binds too weakly or not at all. In rev-vdW-DF2, 7 differences between them of over 0.2 eV (0.61 on average) were 25% off, and 100% had the right sign. So rev-vdW-DF2 missed our pass mark (0.2 eV and 25%, with differences under 50% off and 85% right in sign). Trends between faces are barely tested. No measured case had a halogen, a precursor or a large ligand, or was on Mo or a compound. In all 26 whole reactions that were checked against tabulated enthalpies (of metal halides, carbonyls and RuO₄), all four methods put the way from the gaseous precursor to the film too far uphill, by a mean 1.6 to 1.9 eV a molecule (47% to 57% of the mean size). Their spread doesn't show this error, and how it's shared among the steps is unknown."], "members": [{"member": "D0₂₃-ZrAl₃(110)", "rev-vdW-DF2": 2.61, "r²SCAN+rVV10": 2.75, "optB88-vdW": 2.67, "RPBE": 2.52}, {"member": "ZrSi₂(021)", "rev-vdW-DF2": 2.65, "r²SCAN+rVV10": 2.85, "optB88-vdW": 2.7, "RPBE": 2.73}], "agreement": {"margin": 0.05, "all methods but RPBE": {"on_each_member's_sign": {"agree": 2, "disagree": 0}, "on_each_pair's_order": {"agree": 0, "disagree": 0, "too_close_to_tell": 1}}, "all methods": {"on_each_member's_sign": {"agree": 2, "disagree": 0}, "on_each_pair's_order": {"agree": 0, "disagree": 0, "too_close_to_tell": 1}}, "r²SCAN+rVV10 against rev-vdW-DF2": {"on_each_member's_sign": {"agree": 2, "disagree": 0}, "on_each_pair's_order": {"agree": 0, "disagree": 0, "too_close_to_tell": 1}, "mean_difference": 0.17, "mean_absolute_difference_as_percent_of_the_mean_size": 6.5, "mean_absolute_difference_in_changes_between_members_as_percent_of_their_mean_size": null}, "optB88-vdW against rev-vdW-DF2": {"on_each_member's_sign": {"agree": 2, "disagree": 0}, "on_each_pair's_order": {"agree": 0, "disagree": 0, "too_close_to_tell": 1}, "mean_difference": 0.055, "mean_absolute_difference_as_percent_of_the_mean_size": 2.1, "mean_absolute_difference_in_changes_between_members_as_percent_of_their_mean_size": null}, "RPBE against rev-vdW-DF2": {"on_each_member's_sign": {"agree": 2, "disagree": 0}, "on_each_pair's_order": {"agree": 0, "disagree": 0, "too_close_to_tell": 1}, "mean_difference": -0.005, "mean_absolute_difference_as_percent_of_the_mean_size": 3.2, "mean_absolute_difference_in_changes_between_members_as_percent_of_their_mean_size": null}}}, {"quantity": "the barrier, as the rise from the reactants to the highest of them, the top and the products, in eV", "methods_and_checks": ["Plane-wave PAW DFT. rev-vdW-DF2 made the structures and vibrations, from starts that learned potentials proposed, and r²SCAN+rVV10, optB88-vdW and RPBE are single points on those structures. optB88-vdW is close kin to rev-vdW-DF2, so their agreement shows little, and RPBE has no dispersion, so it binds large fragments too weakly. A star marks what is adsorbed. Each fragment is alone in its cell on a clean face, where a film that grows is crowded and rough. Energies are electronic, with no zero-point energy unless they say so. Against 15 barriers of small molecules on Ru, Rh, Ir and NiAl, derived from measurements (three are those of functionals that match molecular beams, one of them RPBE), the mean absolute error was 0.41 eV (46% of the mean size) in rev-vdW-DF2, 0.50 (55%) in r²SCAN+rVV10, 0.35 (39%) in optB88-vdW and 0.16 (18%) in RPBE. On average rev-vdW-DF2 put the 7 from the gas 0.56 eV (77%) too low, the 5 splittings on the surface 0.29 eV (31%) too low and the 3 recombinations 0.28 eV (22%) too high. In rev-vdW-DF2, 29 differences between them of over 0.2 eV (0.87 on average) were 58% off, and 86% had the right sign. So rev-vdW-DF2 missed our pass mark (0.2 eV and 25%, with differences under 50% off and 85% right in sign). RPBE met it. Trends between faces are barely tested. No measured case had a halogen, a precursor or a large ligand, or was on Mo or a silicide. In all 26 whole reactions that were checked against tabulated enthalpies (of metal halides, carbonyls and RuO₄), all four methods put the way from the gaseous precursor to the film too far uphill, by a mean 1.6 to 1.9 eV a molecule (47% to 57% of the mean size). Their spread doesn't show this error, and how it's shared among the steps is unknown."]}]}